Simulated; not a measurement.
{"formula": "Mg8Ga3Ge2", "space_group": "Cmmm", "property": "electric field gradients and quadrupole couplings", "method": {"name": "r²SCAN", "program": "dft", "known_error": "In our tests on 74 crystals, 83 quadrupole couplings of various elements lay typically 10% from the measured ones, and within 25% four times in five, though small ones can be far off."}, "notes": ["The gradients are for atoms at rest. Vzz is the tensor's principal value of largest size. A coupling is the size of eQVzz/h, for the isotope's tabulated quadrupole moment Q (Stone, IAEA, INDC(NDS)-0833, 2021). A site's number counts its element's sites in the structure's order."], "caution": "Some of these results are doubtful; see the notes after them.", "structure": {"cell": {"a": 9.098, "b": 13.277, "c": 4.503}, "sites": [["Mg", "4i", 0, 0.1214, 0], ["Mg", "4i", 0, 0.365, 0], ["Mg", "8q", 0.2466, 0.1289, 0.5], ["Ga", "2c", 0.5, 0, 0.5], ["Ga", "4g", 0.2533, 0, 0], ["Ge", "4j", 0, 0.2465, 0.5]], "relaxed_in": "r²SCAN", "starting_structure": "a calculated one from the Alexandria database"}, "values": {"sites": {"Mg1": {"Vzz_1e21_V_per_m2": -0.09, "asymmetry": 0.18, "isotope": "25Mg", "quadrupole_coupling_size_MHz": 0.413, "highest_NQR_line_MHz": 0.123}, "Mg2": {"Vzz_1e21_V_per_m2": -0.6, "asymmetry": 0.71, "isotope": "25Mg", "quadrupole_coupling_size_MHz": 2.9, "highest_NQR_line_MHz": 0.805}, "Mg3": {"Vzz_1e21_V_per_m2": -0.58, "asymmetry": 0.07, "isotope": "25Mg", "quadrupole_coupling_size_MHz": 2.81, "highest_NQR_line_MHz": 0.843}, "Ga1": {"Vzz_1e21_V_per_m2": 4.2, "asymmetry": 0.3, "Vzz_axis": "along b", "isotope": "69Ga", "quadrupole_coupling_size_MHz": 17.4, "highest_NQR_line_MHz": 8.82}, "Ga2": {"Vzz_1e21_V_per_m2": -5.89, "asymmetry": 0.14, "Vzz_axis": "along b", "isotope": "69Ga", "quadrupole_coupling_size_MHz": 24.4, "highest_NQR_line_MHz": 12.2}, "Ge": {"Vzz_1e21_V_per_m2": 4.7, "asymmetry": 0.18, "isotope": "73Ge", "quadrupole_coupling_size_MHz": 22.3, "highest_NQR_line_MHz": 3.7}}}, "ground_state": {"method": "r²SCAN", "program": "dft", "energy_above_hull_meV_per_atom": 67, "magnetic_order": "none"}, "notes_on_the_results": {"notes": ["By Löwdin's projections, Ga1's p orbital along the axis of Vzz holds 0.81 electrons, and the two across it 0.87 each on average; Ga2's p orbital along the axis of Vzz holds 1.43 electrons, and the two across it 1.11 each on average. These counts move charge from anions to cations, so they compare only between sites with like neighbours, and to about 0.03 electron. In our tests such counts followed large changes of a gradient, but not always those of about 10%.", "At Mg1, Mg2, Mg3 and Ge, a coarser mesh of k-points may change the gradient by up to a quarter, or by 0.04 × 10²¹ V/m² where it is small."]}, "run_times": {"this_property": ["r²SCAN single point with electric field gradients, 2 runs (13 atoms): 13 s (324 k-points) and 22 s (686 k-points) on 16 vCPUs (AMD EPYC).", "r²SCAN single point (13 atoms, 324 k-points): 16 s on 16 vCPUs (AMD EPYC).", "Together these used 14 vCPU-minutes."]}}